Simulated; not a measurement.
{"formula": "Zr2SeS3", "space_group": "C2/m", "property": "point defect", "of": {"defect": "interstitial H"}, "method": {"name": "r²SCAN+rVV10 supercell at one k-point, searched from several starting structures in PBEsol, corrected for its size, and set against HSE06's band edges", "program": "VASP 6.6.1, with our DFT code for the band edges and the permittivity, and pydefect 0.10.1 for the correction", "known_error": "Hydrogen's levels were 0.07 eV from measured ones on average in eight semiconductors; formation energies were 0.5 eV off for Schottky and Frenkel pairs, nearly all in halides, and a like calculation of neutral oxygen vacancies was 0.8 eV off."}, "notes": ["Charges from +1 to −1 were calculated, in a supercell of 48 atoms whose images lie 9.8 Å apart. There, at one mean-value k-point, away from Γ, VASP relaxed twelve defect structures with PBEsol, and then, with r²SCAN+rVV10, the best at each charge that the defect held. A relaxation stops, often at its first step in the second functional, once it is predicted to gain under 4 meV more in the first or 8 meV in the second, and that gain is counted. One that runs out of steps may have up to 50 meV left. The size correction (after Kumagai and Oba) uses a static permittivity of 5 to 46 by axis.", "H₂ is taken as no richer than at 1000 K and 1 bar, and all else is at 0 K. Steam and hydrogen's other gaseous compounds are counted only as solids at 0 K, so in a crystal that hydrogen reduces easily the true formation energy is higher."], "caution": "Some of these results are doubtful; see the notes after them.", "values": {"host_band_gap_eV": 1.34, "stable_charges": [1, -1], "further_charges_may_be_stable": true, "transition_levels": [{"charges": "+1/-1", "above_valence_band_eV": 1.26, "below_conduction_band_eV": 0.08}], "formation_energy_with_fermi_level_at_valence_band_top_eV": {"+1": 0.08, "-1": 2.6}, "formation_energy_with_fermi_level_in_mid_gap_eV": 0.75, "growth_for_these_energies": {"favours_the_defect": "most", "chemical_potentials_from_elements_at_0_K_eV": {"H": -0.71}, "in_equilibrium_with": ["H₂ gas at 1000 K and 1 bar"]}}, "structure": {"cell": {"a": 16.075, "b": 3.707, "c": 12.832, "beta": 130.54}, "sites": [["Zr", "4i", 0.2457, 0, 0.1206], ["Zr", "4i", 0.2528, 0, 0.626], ["Se", "4i", 0.1209, 0, 0.6865], ["S", "4i", 0.1314, 0, 0.1949], ["S", "4i", 0.3677, 0, 0.0549], ["S", "4i", 0.3662, 0, 0.5518]], "relaxed_in": "r²SCAN+rVV10", "starting_structure": "a calculated one from the Alexandria database"}, "ground_state": {"method": "r²SCAN+rVV10", "program": "our DFT code", "energy_above_hull_meV_per_atom": 10, "magnetic_order": "none"}, "notes_on_the_results": {"notes": ["Aligned by the mean electrostatic potential, HSE06's valence-band top lies 0.24 eV below r²SCAN+rVV10's, and its conduction-band bottom 0.18 eV above r²SCAN+rVV10's, whose gap is 0.92 eV with the supercell's settings. Unless it is said below, a deep level stays put while those edges move, so its depth changes by that edge's shift.", "The level (+1/−1) takes more than one electron at once, but there the charge 0 lies 0.07 eV higher by a hydrogen-like estimate, so near that a negative U isn't shown.", "At a charge of +1, it has 1 S at 1.36 Å. At a charge of −1, it has 3 Zr at 2.06 Å and 3 S at 2.47 Å.", "The level (+1/−1) lies so near the conduction-band bottom that the charge −1 may not be stable. Only its likeliest places were calculated, so a lower one may have been missed. Only the nearest neighbours are listed, so longer bonds may be left out.", "The remaining notes are on the crystal's structure and ground state.", "At its size, the gap in r²SCAN+rVV10 is typically 20 to 40% too narrow, by our tests, and can be under half the real one."]}, "run_times": {"this_property": ["Our DFT code, r²SCAN single point, 2 runs (12 atoms): 14 s (36 k-points) and 24 s (135 k-points) on 4 vCPUs (AMD EPYC).", "Our DFT code, r²SCAN single point with band energies, 2 runs (12 atoms, 80 k-points): 9 s (bands at 69 k-points) and 15 s (bands at 157 k-points) on 16 vCPUs (AMD EPYC).", "Our DFT code, HSE06 single point with band energies (12 atoms, 60 k-points, bands at 4 k-points): 2.8 min on 16 vCPUs (AMD EPYC).", "Our DFT code, r²SCAN single point with band energies (12 atoms, 81 k-points, bands at 4 k-points): 12 s on 4 vCPUs (AMD EPYC).", "Our DFT code, r²SCAN DFPT Γ-point phonons, permittivity and Born charges with their ground state (12 atoms, 80 k-points, 320-point k-mesh for the density and further k-points of its own for the field's response): 2.5 min on 16 vCPUs (AMD EPYC).", "pydefect, finite-size charge corrections, 12 runs: 2 to 4 s each on 4 vCPUs (AMD EPYC), summing to 34 s.", "Its runs, timed or not, include those on the perfect crystal, and any on an element, but not those behind its hull of competing phases."]}}